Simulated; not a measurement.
{"formula": "La3AgSiS7", "space_group": "P6_3", "property": "doping limits", "method": {"name": "r²SCAN supercells of the charged native defects, at one k-point, corrected for their size, and set against HSE06's band edges", "program": "VASP 6.6.1, with our DFT code for the band edges and the permittivity, and pydefect 0.10.1 for the correction", "known_error": "Where two crystals' limits differed by 0.75 eV or more, the one with the lower value had reached the higher measured carrier density in 26 of 26 p-type pairs, mostly against three oxides, and 36 of 47 n-type ones, and in wide gaps the limits can be too hopeful by 0.7 eV or more."}, "notes": ["The limits are from vacancies of Ag, La, Si and S; the vacancy of a whole SiS₄ ion; interstitial Ag, La, Si and S; the antisites S on Ag, S on La, S on Si, Ag on S, La on S, La on Ag, Si on Ag, Si on La, Ag on La and Si on S. Net charges are in brackets, with any spin. With its electrons paired, each is taken at its usual charges, or, if it has none, at growing charges of both signs, up to one that is too great for it, and beyond 4 only as far as its ions' full charges lead. Unpaired electrons are tried where one of those states has a level for them. A listed state needn't be the defect's stable one anywhere in the gap, and at a high charge may include carriers that the host traps beside it. No molecular ion was calculated as an interstitial. The supercell has 48 atoms, and its images lie 10.5 Å apart. There, at one mean-value k-point, away from Γ, VASP relaxed 124 defect structures with PBEsol, and then, with r²SCAN, each defect's best at each charge that it held. A relaxation stops, often at its first step in the second functional, once it is predicted to gain under 4 meV more in the first or 8 meV in the second, and that gain is counted. One that runs out of steps may have up to 50 meV left. The size correction (after Kumagai and Oba) uses a static permittivity of 14.9 to 15.6 by axis.", "A limit is the Fermi level at which the first of these native defects costs nothing, and says nothing of whether a dopant dissolves or is shallow.", "The remaining notes are on the crystal's structure and ground state.", "r²SCAN puts Cu's and Ag's filled d levels too high, so such a compound's gap is typically 0.6 to 1.1 eV too narrow, and can close."], "caution": "Some of these results are doubtful; see the notes after them.", "structure": {"cell": {"a": 10.497, "c": 5.817}, "sites": [["Ag", "2a", 0, 0, 0], ["La", "6c", 0.121, 0.3596, 0.0363], ["Si", "2b", "1/3", "2/3", 0.6251], ["S", "2b", "1/3", "2/3", 0.2638], ["S", "6c", 0.0868, 0.2637, 0.5243], ["S", "6c", 0.1194, 0.5935, 0.7659]], "relaxed_in": "r²SCAN", "starting_structure": "a measured one from the Crystallography Open Database"}, "values": {"host_band_gap_eV": 2.8, "p_type_limit_above_valence_band_eV": null, "n_type_limit_below_conduction_band_eV": 0.89, "growth_for_these_limits": "the best for each doping", "are_only_lower_bounds": true}, "ground_state": {"method": "r²SCAN", "program": "our DFT code", "energy_above_hull_meV_per_atom": 0, "magnetic_order": "none"}, "notes_on_the_results": {"notes": ["Aligned by the mean electrostatic potential, HSE06's valence-band top lies 0.38 eV below r²SCAN's, and its conduction-band bottom 0.16 eV above r²SCAN's, whose gap is 2.26 eV with the supercell's settings. The chemical potentials are bounded by the crystal's competing phases, calculated in our DFT code with r²SCAN at 0 K. Any lower form of its own formula is ignored.", "p-type limit: not settled, since the whole cell rearranged around one form of interstitial Si (4+), which might pin first. The structures that did settle put it at 0.12 eV or more, counted from the valence-band top into the gap. With the Fermi level at that value, the S vacancy (2+) and Si on Ag (3+) cost nothing. This is with chemical potentials, counted from the elements at 0 K, of −0.16 eV for Ag, −6.33 eV for La, −2.76 eV for Si and −0.06 eV for S, in equilibrium with solid LaS₂ from the Materials Project and solid Ag₈SiS₆ from the Materials Project.", "In that growth, with the Fermi level at the valence-band top, the formation energies, in the order in which the donors would pin it, are −0.23 eV for the S vacancy (2+), −0.35 eV for Si on Ag (3+), 0.18 eV for Ag on S (3+), 0.21 eV for S on Ag (3+), 0.35 eV for S on Si (2+), 0.40 eV for S on Ag (2+, spin 1/2), 0.86 eV for the SiS₄ vacancy (4+), 0.28 eV for interstitial Ag (+), 0.78 eV for Si on Ag (2+, spin 1/2), 0.78 eV for La on Ag (2+), 2.24 eV for La on S (5+), 1.95 eV for interstitial Si (4+), 1.27 eV for Ag on S (2+, spin 1/2), 0.70 eV for S on Ag (+), 2.12 eV for interstitial La (3+), 3.32 eV for La on S (4+, spin 1/2), 2.71 eV for interstitial Si (3+, spin 1/2), 1.28 eV for S on Si (+, spin 1/2), 4.14 eV for La on S (3+), 1.87 eV for Ag on S (+), 3.83 eV for interstitial La (2+, spin 1/2), 2.00 eV for S on La (+), 2.16 eV for the S vacancy (+, spin 1/2), 2.23 eV for Si on La (+), 5.46 eV for La on S (2+, spin 1/2) and 7.60 eV for La on S (+, spin 1). Around the S vacancy (2+), one Si atom nearby moves 1.2 Å away from the site, and then has 4 S at 2.08 to 2.27 Å.", "n-type limit: 0.89 eV, counted from the conduction-band bottom into the gap. With the Fermi level there, the Ag vacancy (−) costs nothing. This is in the growth that favours n-type doping most, with chemical potentials, counted from the elements at 0 K, of 0.00 eV for Ag, −4.21 eV for La, 0.00 eV for Si and −1.38 eV for S, in equilibrium with elemental Ag, elemental Si and solid La₂S₃ from the Materials Project.", "In that growth, with the Fermi level at the conduction-band bottom, the formation energies, in the order in which the acceptors would pin it, are −0.89 eV for the Ag vacancy (−), −0.23 eV for the La vacancy (3−), 0.30 eV for Ag on La (2−), 0.74 eV for the Si vacancy (4−), 0.98 eV for interstitial S (2−), 2.00 eV for the Si vacancy (3−, spin 1/2), 2.25 eV for S on La (3−), 1.83 eV for the La vacancy (2−, spin 1/2), 2.05 eV for Si on S (2−), 2.93 eV for the S vacancy (2−), 2.95 eV for S on La (2−, spin 1/2), 2.09 eV for Ag on La (−, spin 1/2), 2.33 eV for interstitial S (−, spin 1/2), 2.46 eV for Ag on S (−), 2.47 eV for Si on S (−, spin 1/2), 8.14 eV for La on S (3−), 3.84 eV for S on La (−) and 7.23 eV for La on S (−). Where a defect costs more at a greater charge, by these energies it never takes that charge with the Fermi level in the gap. For S on La (5−) there is only a rough estimate from PBEsol, by which it would pin the Fermi level later. Around the Ag vacancy (−), its 3 nearest S (at first 2.45 Å away) move about 0.1 Å inwards, and its 2 nearest Ag (at first 2.91 Å away) move about 0.1 Å inwards.", "HSE06 often falls short in a gap this wide. DD-RSH-CAM, a hybrid whose exact exchange follows the crystal's screening in r²SCAN, puts the band edges 3.1 eV apart, by our DFT code and without spin–orbit coupling. With its edges in place of HSE06's, the same defects would give an n-type limit of 1.06 eV. In our tests on four oxides and nitrides, published n-type limits lay within about 0.2 eV of DD-RSH-CAM's, and three p-type ones between the two hybrids'.", "S on La (3+) and S on La (2+) are left out, since each doesn't hold that charge here, and takes electrons from the valence band or from distant atoms. Ag on S (3−), Ag on S (2−) and La on S (2−) are left out, since each doesn't hold that charge here, and gives electrons to the conduction band or to distant atoms. The S vacancy (−) is left out, since it gave no energy, so a limit may in truth lie deeper in the gap. Whether a defect holds a charge was tested only in PBEsol or r²SCAN, so a state that is left out might be held with the Fermi level between r²SCAN's band edge and HSE06's. A hole or an electron in a wide orbital that is made of a band's own states is taken to move with that band's edge from r²SCAN to HSE06. The formation energies above include that change, which is 0.38 eV for the La vacancy (2−, spin 1/2), 0.31 eV for La on S (−) and 0.63 eV for La on S (3−)."]}, "run_times": {"this_property": ["Our DFT code, r²SCAN single point (24 atoms, 36 k-points): 22 s on 4 vCPUs (AMD EPYC).", "Our DFT code, HSE06 single point with band energies (24 atoms, 36 k-points, bands at 2 k-points): 3.0 min on 32 vCPUs (AMD EPYC).", "Our DFT code, r²SCAN single point with band energies (24 atoms, 45 k-points, bands at 4 k-points): 31 s on 4 vCPUs (AMD EPYC).", "Our DFT code, r²SCAN DFPT Γ-point phonons, permittivity and Born charges with their ground state (24 atoms, 45 k-points, further k-points of its own for the field's response): 2.6 min on 16 vCPUs (AMD EPYC).", "pydefect, finite-size charge corrections, 170 runs: 2 to 4 s each on 4 vCPUs, summing to 6.4 min.", "Our DFT code, r²SCAN DFPT permittivity and Born charges with their ground state (24 atoms, 45 k-points, further k-points of its own for the field's response): 58 s on 16 vCPUs (AMD EPYC).", "Our DFT code, RPA@r²SCAN dielectric matrix at one q-point with its ground state (24 atoms, 2 k-points, 2,316 empty bands, 100 eV screening cutoff): 1.7 min on 16 vCPUs (AMD EPYC).", "Our DFT code, DD-RSH-CAM single point (24 atoms, 36 k-points): 2.3 min on 32 vCPUs (AMD EPYC).", "Our DFT code, DD-RSH-CAM's screened stand-in single point with band energies (24 atoms, 36 k-points, bands at 2 k-points): 2.3 min on 32 vCPUs (AMD EPYC).", "Its runs, timed or not, include those on the perfect crystal, and any on an element, but not those behind its hull of competing phases."]}}